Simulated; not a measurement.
{"formula": "PON3H6", "space_group": "P2_1/c", "property": "effective masses", "method": {"name": "r²SCAN+rVV10 without spin–orbit coupling or phonons, as the bare bands' conductivity masses, averaged over each edge's carriers at 300 K", "program": "The DFT code and BoltzTraP2 26.3.1"}, "notes": ["A carrier's mass is the harmonic mean over directions.", "The distance to the next band is the least at one k-point, among the states within 0.1 eV of the edge.", "The remaining notes are on the crystal's structure and ground state.", "In a crystal of molecules, the gap in r²SCAN+rVV10 was typically 35 to 45% narrower than by G₀W₀ in our tests."], "caution": "Some of these results are doubtful; see the notes after them.", "structure": {"cell": {"a": 8.19, "b": 8.565, "c": 5.35, "beta": 95.66}, "sites": [["P", "4e", 0.25, 0.0292, 0.3294], ["O", "4e", 0.2358, 0.5611, 0.0675], ["N", "4e", 0.0903, 0.1478, 0.2842], ["N", "4e", 0.2811, 0.5933, 0.6042], ["N", "4e", 0.4017, 0.1539, 0.3158], ["H", "4e", 0.0201, 0.6003, 0.1836], ["H", "4e", 0.0832, 0.2108, 0.1213], ["H", "4e", 0.246, 0.7066, 0.618], ["H", "4e", 0.2719, 0.555, 0.4231], ["H", "4e", 0.4046, 0.2407, 0.4468], ["H", "4e", 0.5153, 0.1058, 0.3149]], "relaxed_in": "r²SCAN+rVV10", "starting_structure": "a measured one from the Crystallography Open Database"}, "values": {"electron_mass_mₑ": 0.52, "electron_masses_by_direction_mₑ": {"at 11° from c": 0.49, "along b": 0.51, "at 11° from the normal to the bc plane": 0.55}, "electron_density_of_states_mass_mₑ": 0.51, "effective_density_of_conduction_states_at_300_K_per_cm3": 9.2e+18, "conduction_bottom_at": "Γ", "distance_to_the_next_conduction_band_eV": 1.65, "hole_mass_mₑ": 5.5, "hole_masses_by_direction_mₑ": {"at 16° from c": 3.1, "along b": 6.3, "at 16° from the normal to the bc plane": 14}, "hole_density_of_states_mass_mₑ": 5.5, "effective_density_of_valence_states_at_300_K_per_cm3": 3.2e+20, "valence_top_at": "Γ", "distance_to_the_next_valence_band_eV": 0.0}, "ground_state": {"method": "r²SCAN+rVV10", "program": "dft", "energy_above_hull_meV_per_atom": 3, "magnetic_order": "none"}, "notes_on_the_results": {"notes": ["The remaining notes are on the crystal's structure and ground state.", "Its volume ends 6% smaller than in the measured structure from which it began. The calculation leaves out thermal and zero-point expansion."], "on_the_method": {"known_error": "We have no test on crystals of molecules or on bands as narrow as its holes', whose masses depend strongly on the functional, and whose real carriers often hop as small polarons."}}, "run_times": {"this_property": ["r²SCAN+rVV10 single point with band energies, 5 runs (44 atoms, 24 k-points): from 9 s (bands at 52 k-points) to 24 s (bands at 320 k-points) on 16 vCPUs (AMD EPYC), summing to 84 s.", "BoltzTraP2, band interpolation and Boltzmann transport (44 atoms, 7 bands, 332 irreducible k-points): 4 s on 4 vCPUs (AMD EPYC).", "Together these used 23 vCPU-minutes."]}}